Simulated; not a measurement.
{"film": "amorphous Ga–Zn oxide (Ga:Zn = 2:1)", "defect": "one added H", "method": "Plane-wave PAW DFT in VASP 6.6.1, with the potentials In_d, Ga_d_GW, Zn, O and H, at 450 eV, in a periodic amorphous cell of about 72 metal atoms, made self-consistent at the one k-point (¼, ¼, ¼). Each run begins with a rough one in PBEsol, which in a charged cell gives a BRMIX warning, as it starts from neutral atoms. Every run is a single point at a structure that r²SCAN relaxed in our DFT code, in a cell that a learned potential had quenched. A defect's structure is a minimum from a search about one site. It needn't be the lowest there, nor its charge the stable one. The cell has one defect for about 100 O, and a uniform background cancels any charge. Its O are matched to the perfect film's by the least movement, which also names any vacant site, and a distance from the defect is from the nearest of that site and its H. r²SCAN and LAK are meta-GGAs, and HSE06 is a screened hybrid. A quadrupole coupling, as NMR sees it, is C_Q = eQV_zz/h, where V_zz is the largest principal value in size of the electric field gradient at the nucleus, with the atoms at rest and no spin. η is that tensor's asymmetry, from 0 to 1, and near 1 the sign of C_Q means little. Q is 2.85783 for ²H, −25.58 for ¹⁷O, 772 for ¹¹⁵In, 107 for ⁷¹Ga and 122 for ⁶⁷Zn, in mb (Pyykkö, Mol. Phys. 116, 1328, 2018), the last good to 8%. The cores are frozen, so their polarisation is left out. The atoms described are any H, any hydroxyl's O, the nearest metal to any H on metal and, where electrons are trapped, the nearby metal or pair of metals whose spheres gain most s electrons in r²SCAN. Beside an H, those must also match the metals that hold the electrons in our DFT code. If that leaves no O or no metal, the most changed one is added, which is that within 4 Å whose 1s level the defect moves most, up or down. In, Ga and Zn count as bonded to O within 2.65, 2.35 and 2.5 Å, and to H within 2.45, 2.2 and 2.25, and H to O within 1.3.", "film's_making": "The film is modelled by 8 cubic, periodic and stoichiometric cells of 168 atoms, with no surface and no hydrogen of their own. A learned potential cooled each from a melt, at 10 K/ps from 1,900 to 700 K, at no pressure. r²SCAN relaxed the cells to zero pressure, though a cube keeps a shear stress of about 1 GPa, and aged them: it put a vacancy (neutral, and +2) or a proton at each O, or a hydride beside each metal atom, relaxed, undid that and relaxed again, and kept any form that was over 0.04 eV lower with no O–O or metal–metal bond. A wider search can still find lower ones. A sputtered or ALD film isn't made so, and its structure may differ.", "known_errors": "Against PySCF's r²SCAN with all electrons in 11 small molecules, the gradients at In, Ga and Zn were on average 10 to 12% too small with the usual potentials, and 2 to 4% with semicore ones, which free the next s and p shells. With either they were about 4% too small at O, and 3% too large at H. In four cells of amorphous InGaZnO₄, semicore potentials raised In's by 10%, Ga's by 9% and Zn's by 4%. No value here is corrected for that. In five defects' cells with the usual potentials, a cutoff of 600 eV or four k-points moved an element's in r²SCAN by under 1% on average. No larger cell was tried, and no second code has repeated a film.", "lab_check": "Against seven measured couplings of Zn, Ga and O in crystalline oxides and hydroxides, r²SCAN's median miss was 20%, which misses our bar of 15%, LAK's 20% and HSE06's 18%. r²SCAN's were 20 to 26% too small at three Ga, 43% at the one Zn, and up to 17% too large at three O. With semicore potentials, which we tried afterwards, its median miss was 18%. We found none at In or H, or in a film.", "series": "Quadrupole couplings: added H atoms in amorphous Ga–Zn oxide (Ga:Zn = 2:1)", "cell": {"name": "cell 1, site 127", "atoms_with_no_defect": "Ga48 Zn24 O96", "side_Å": 12.83, "film's_density_g/cm³": 5.08}, "charge": "+1", "hydrogen_is": "a hydroxyl", "atoms_within_4_Å_of_the_defect_or_described_below,_by_their_numbers_in_this_cell,_xyz_in_Å": "H 168: 0.00 0.00 0.00; O 125: -0.12 -0.50 0.84; O 74: 0.50 1.41 -1.02; Ga 7: -1.10 0.60 2.08; Zn 59: 1.74 -0.92 1.46; O 108: -2.10 0.98 -1.26; Ga 1: -1.05 2.45 -0.47; O 123: 2.10 1.03 1.48; O 85: 1.57 -1.85 -1.46; Ga 41: 1.76 2.22 0.09; Zn 66: -1.54 -2.14 1.08; Ga 34: 0.55 0.88 -2.79; O 81: -1.97 1.94 1.13; O 134: -0.54 -0.65 -2.88; Ga 21: -0.13 -2.25 -1.99; O 110: -1.51 -2.58 -0.82; O 127: -2.32 -0.77 2.22; O 136: 0.42 3.43 0.57; Ga 32: -2.29 -0.13 -2.67; O 131: -0.11 1.45 3.37; Zn 63: -3.53 1.13 -0.01; O 82: 3.04 -2.25 0.92; O 113: 1.50 -1.62 3.24; Ga 15: 1.68 1.80 3.10", "nuclei": [{"nucleus": "²H of atom 168", "is": "a hydroxyl's H", "neighbours_(and_how_many_O_each_metal_has)": "nearest O at 0.985 and 1.81 Å; its O has Ga at 1.92 Å (4 O), Zn at 2.01 Å (4 O), Zn at 2.18 Å (4 O)", "C_Q_MHz": {"r²SCAN": 0.233, "LAK": 0.232, "HSE06": 0.234}, "η": {"r²SCAN": 0.06, "LAK": 0.06, "HSE06": 0.06}}, {"nucleus": "¹⁷O of atom 125", "is": "a hydroxyl's O", "neighbours_(and_how_many_O_each_metal_has)": "Ga at 1.92 Å (4 O), Zn at 2.01 Å (4 O), Zn at 2.18 Å (4 O); H at 0.985 Å", "from_the_defect_Å": 0.98, "in_the_perfect_film": "Ga at 1.82 Å (4 O), Zn at 1.88 Å (4 O), Zn at 1.97 Å (4 O)", "moved_from_there_Å": 0.09, "in_the_perfect_film_in_r²SCAN": {"C_Q_MHz": -3.61, "η": 0.9}, "C_Q_MHz": {"r²SCAN": -5.15, "LAK": -5.4, "HSE06": -5.2}, "η": {"r²SCAN": 0.79, "LAK": 0.74, "HSE06": 0.8}}, {"nucleus": "⁷¹Ga of atom 7", "is": "the most changed metal within 4 Å", "neighbours": "O at 1.83, 1.84, 1.86 and 1.92 Å; nearest metal Zn at 2.95 Å", "from_the_defect_Å": 2.43, "in_the_perfect_film": "O at 1.82, 1.86, 1.88 and 1.89 Å; nearest metal Zn at 2.79 Å", "moved_from_there_Å": 0.12, "in_the_perfect_film_in_r²SCAN": {"C_Q_MHz": 15.5, "η": 0.98}, "C_Q_MHz": {"r²SCAN": -19.6, "LAK": 19.7, "HSE06": -20.5}, "η": {"r²SCAN": 0.99, "LAK": 1.0, "HSE06": 0.98}}], "other_atoms_within_4_Å": {"columns": "the atom (and its neighbours), its distance from the defect in Å, C_Q in MHz in the perfect film in r²SCAN, the same here in r²SCAN, LAK and HSE06, and η here in r²SCAN", "rows": ["O 74 (Ga3) 1.81 5.99 3.95 3.72 4.11 0.66", "Zn 59 (4 O) 2.45 -21.8 19.5 19.6 19.9 0.75", "O 108 (Ga2Zn) 2.64 5.86 5.51 5.18 5.65 0.60", "Ga 1 (5 O) 2.71 -11.0 -15.8 -16.0 -16.4 0.20", "O 123 (Ga2Zn) 2.77 5.05 5.24 4.98 5.37 0.07", "O 85 (Ga3) 2.83 5.05 4.51 4.19 4.69 0.34", "Ga 41 (4 O) 2.84 -18.4 -21.7 -21.6 -22.5 0.56", "Zn 66 (4 O) 2.85 18.8 32.9 33.5 33.6 0.24", "Ga 34 (4 O) 2.98 11.2 13.0 12.9 13.5 0.18", "O 81 (Ga2Zn2) 2.98 3.33 3.64 3.46 3.75 0.52", "O 134 (Ga3) 3.00 5.63 5.66 5.32 5.85 0.05", "Ga 21 (4 O) 3.01 14.4 16.6 16.5 17.0 0.18", "O 110 (Ga2Zn) 3.10 5.21 5.39 5.03 5.59 0.68", "O 127 (Ga2Zn) 3.30 5.39 5.89 5.56 6.05 0.26", "O 136 (Ga3) 3.50 5.35 5.44 5.07 5.63 0.60", "Ga 32 (4 O) 3.52 23.5 22.4 22.4 23.1 0.66", "O 131 (Ga2Zn) 3.67 5.44 5.42 -5.12 5.59 0.98", "Zn 63 (4 O) 3.71 -28.4 -28.9 -29.0 -30.3 0.85", "O 82 (GaZn2) 3.89 -4.43 -4.40 -4.17 -4.56 0.94", "O 113 (Ga2Zn) 3.92 3.67 3.74 3.49 3.88 0.49", "Ga 15 (4 O) 3.96 9.6 -8.4 -8.4 -8.7 0.68"]}, "run_times": ["r²SCAN ground state, with core levels and field gradients, in VASP, 2 runs (168 to 169 atoms): 497 to 550 s each on 16 vCPUs (Intel Xeon).", "LAK ground state, with core levels and field gradients, in VASP (169 atoms): 700 s on 16 vCPUs (AMD EPYC).", "HSE06 ground state, with core levels and field gradients, in VASP (169 atoms): 2,835 s on 16 vCPUs (AMD EPYC)."]}